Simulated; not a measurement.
{"formula": "La3Ir2Ga4", "space_group": "C2/m", "property": "orbital make-up of the electronic states", "method": {"name": "r²SCAN, with Löwdin's projections of the states", "program": "our DFT code", "known_error": "In our tests on 61 crystals, our DFT code and VASP agreed within 0.05 eV on a centre and 1 point on a share nine times in ten, but another choice of orbitals often changes a share by 10 to 60% of itself, and typically moves a centre by 0.1 eV, or by 0.3 for an early metal's d and 0.7 for a metal's p."}, "notes": ["Our DFT code projects the states on free atoms' orbitals, made orthogonal by Löwdin's method, and our own script averages over energy, so counts and shares are approximate.", "A shell's centre is the mean energy of the middle 80% of its filled states, over all its element's atoms, and its marks are the means around their 10% and 90% points. Its count includes its share of the bonds, so a formally empty shell has one too.", "Energies are from the Fermi level, and states are counted down to −12 eV, or −17 for La 5d, Ga 4s and Ga 4p. A shell may have gaps between its marks, so its centre is a mean and needn't be a level. Weight in a distant band can pull a mark far out, and the centre too.", "Densities of states are of both spins, and are converged to about 5%, except beside narrow peaks and in dips. Those at the Fermi level are averaged over about 0.1 eV, so beside a steep edge they take in its tail.", "The rest of the states lies in shells that aren't named, such as most elements' outer s, or in no orbital, as between the atoms. Most metals' empty p shells aren't projected on, so their neighbours' counts and shares take in part of that weight.", "The d shell of La is wide enough to take in part of the neighbours' states, so its weight in the filled states and at the Fermi level can be too high.", "The f shell of La is empty in the free atom, so its count is mixed in from other states, and its weight in the filled states and at the Fermi level depends much on the projection.", "These states are calculated without spin–orbit coupling, which would split Ir 5d."], "structure": {"cell": {"a": 11.559, "b": 4.232, "c": 8.752, "beta": 108.22}, "sites": [["La", "2a", 0, 0, 0], ["La", "4i", 0.3173, 0, 0.3557], ["Ir", "4i", 0.389, 0, 0.7295], ["Ga", "4i", 0.029, 0, 0.3626], ["Ga", "4i", 0.2635, 0, 0.9261]], "relaxed_in": "r²SCAN", "starting_structure": "a calculated one from the Alexandria database"}, "values": {"filled_shells": {"La 5d": {"electrons_per_atom": 2.1, "centre_eV": -2.51, "lower_mark_eV": -6.5, "upper_mark_eV": -0.3}, "La 4f": {"electrons_per_atom": 0.2, "centre_eV": -1.57, "lower_mark_eV": -3.8, "upper_mark_eV": -0.2}, "Ir 5d": {"electrons_per_atom": 8.0, "centre_eV": -2.38, "lower_mark_eV": -3.5, "upper_mark_eV": -1.2}, "Ga 4s": {"electrons_per_atom": 1.1, "centre_eV": -6.43, "lower_mark_eV": -8.0, "upper_mark_eV": -2.5}, "Ga 4p": {"electrons_per_atom": 2.1, "centre_eV": -2.43, "lower_mark_eV": -7.2, "upper_mark_eV": -0.3}}, "states_at_the_fermi_level_per_eV_per_atom": 0.62, "mean_states_per_eV_per_atom_in_ranges_from_the_fermi_level": {"−1.5 to 0 eV": 0.61, "−0.3 to 0 eV": 0.75, "0 to 0.3 eV": 0.49, "0 to 1.5 eV": 0.6}, "shares_at_the_fermi_level_percent": {"Ga 4p": 36, "La 5d": 30, "Ir 5d": 18, "La 4f": 5, "Ga 4s": 3, "the rest": 7}, "states_at_the_fermi_level_per_eV_per_atom_of_its_element": {"La 5d": 0.56, "La 4f": 0.1, "Ir 5d": 0.5, "Ga 4s": 0.046, "Ga 4p": 0.51}}, "ground_state": {"method": "r²SCAN", "program": "our DFT code", "energy_above_hull_meV_per_atom": 42, "magnetic_order": "none"}, "notes_on_the_results": {"notes": ["Within 1.5 eV of the Fermi level the density of states, per eV and atom and averaged over about 0.1 eV, is highest (0.81) at +0.80 eV. Within 1.5 eV of the Fermi level it is lowest (0.40) at +0.35 eV."]}, "run_times": {"this_property": ["Our DFT code, r²SCAN single point with density of states (9 atoms, 405 k-points, 2,312-point k-mesh for the density of states): 56 s on 16 vCPUs (AMD EPYC)."]}}